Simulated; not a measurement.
{"formula": "Ba2ZnSb2", "space_group": "Cmc2_1", "property": "refractive index and optical absorption", "method": {"name": "r²SCAN+rVV10 by independent particles, moved to HSE06's gap, without excitons, local fields, phonons or spin–orbit coupling", "program": "dft", "known_error": "In our tests on 54 crystals with direct gaps over 1.2 eV, it missed the refractive index measured below the gap by 3% on average, while Abbe numbers were about a quarter too high, and absorption near the edge was often only half the measured."}, "notes": ["If p, d or f levels of Sb form a band edge, spin–orbit coupling mixes them, which can brighten a weak or forbidden transition, though not one that parity forbids, and can shrink the spread between polarisations.", "The remaining notes are on the crystal's structure and ground state.", "Without spin–orbit coupling, a narrow gap in r²SCAN+rVV10 of a compound of Sb, Te, Hg or Tl can be too wide as well as too narrow.", "With spin–orbit coupling a gap in r²SCAN+rVV10 is usually too narrow, so it needn't be nearer the real one than the gap without."], "caution": "Some of these results are doubtful; see the notes after them.", "structure": {"cell": {"a": 4.772, "b": 17.942, "c": 8.403}, "sites": [["Ba", "4a", 0, 0.0328, 0], ["Ba", "4a", 0, 0.2096, 0.3168], ["Zn", "4a", 0, 0.4134, 0.1423], ["Sb", "4a", 0, 0.1607, 0.7083], ["Sb", "4a", 0, 0.4373, 0.7944]], "relaxed_in": "r²SCAN+rVV10", "starting_structure": "a calculated one from the Alexandria database"}, "values": {"refractive_index_at_long_wavelengths": 3.3, "electronic_permittivity": 10.9, "refractive_index_at_589_nm": 4.14, "refractive_index_at_589_nm_by_polarisation": {"along a": 4.03, "along b": 4.12, "along c": 4.26}, "birefringence_at_long_wavelengths": 0.056, "birefringence_at_589_nm": 0.233, "abbe_number": null, "onset_of_direct_absorption_at_1_per_μm_eV": 1.06, "onset_above_band_gap_eV": 0.25, "onset_of_direct_absorption_at_10_per_μm_eV": 1.89, "direct_absorption_at_589_nm_per_μm": 17, "efficiency_of_an_ideal_solar_cell_0.5_μm_thick_by_direct_absorption_percent": 22.4}, "ground_state": {"method": "r²SCAN+rVV10", "program": "dft", "energy_above_hull_meV_per_atom": 61, "magnetic_order": "none"}, "notes_on_the_results": {"notes": ["Every transition is moved up by 0.26 eV, which makes the least direct gap 0.81 eV, as in HSE06. That is also its band gap.", "The transition across r²SCAN+rVV10's least direct gap, at Γ, is weak: its Kane energy 2|p|²/m is 0.19 eV, as a mean over polarisations (0.57 along a, 0.00 along b and 0.00 along c). The first transition at that point whose mean Kane energy is 1 eV or more lies 0.23 eV higher.", "Some polarisation reaches 1 per μm at 1.03 eV, and at 1.16 eV all of them do, a spread of 0.13 eV. By axis, it is first reached at 1.16 eV along a, 1.03 eV along b and 1.08 eV along c.", "Up to 8 eV, the mean ε₂, smoothed by 0.1 eV, has a peak of 15 at 3.3 eV.", "Light of 589 nm lies above the direct gap, so the index there is the real part of a complex one, which we haven't tested and which can change fast with the wavelength. The mean index doesn't rise from 656 nm to 486, where it is 4.06 and 3.91, so it has no Abbe number.", "Sunlight (AM1.5G) offers 53.7 mA/cm² above the band gap of 0.81 eV, of which a film 500 nm thick on a mirror, with no reflection at its front, absorbs 46.3. With only the radiative loss of a perfect absorber with that gap, a film's efficiency would be 22.4%.", "Spin–orbit coupling, which is left out, narrows the least direct gap by 0.14 eV, and may move the onsets by as much.", "The onsets share the error of HSE06's gap. In our tests on 27 semiconductors to which it gave under 1 eV, HSE06 missed the measured gap by 0.2 eV on average.", "The remaining notes are on the crystal's structure and ground state.", "The crystal lies 61 meV per atom above another structure of this formula, a measured one (COD 4315626) in space group Ibam."]}, "run_times": {"this_property": ["HSE06 single point with band energies (10 atoms, 48 k-points, bands at 2 k-points): 32 s on 16 vCPUs (AMD EPYC).", "r²SCAN+rVV10 single point with independent-particle optics (10 atoms, 120 k-points, 60-point k-mesh for the optics, 144 bands, k·p interpolation between the k-points): 1.9 min on 4 vCPUs (AMD EPYC).", "r²SCAN+rVV10 single point with independent-particle optics (10 atoms, 120 k-points, 1 k-point for the optics, 38 empty bands): 81 s on 4 vCPUs (AMD EPYC).", "Together these used 22 vCPU-minutes."]}}